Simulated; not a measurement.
{"formula": "Ca2IrPdN", "space_group": "P4/mmm", "property": "plasma frequency and Fermi velocity", "method": {"name": "r²SCAN", "program": "The DFT code and BoltzTraP2 26.3.1", "known_error": "In our tests on 28 metals, its plasma frequencies missed the measured ones by 13% in the median and were mostly too high, most of all in the magnets Fe and FeSn, at 1.7 and 2.6 times the measured."}, "notes": ["BoltzTraP2 interpolated the bands from 210 irreducible k-points. The sums over the Fermi surface are at 300 K, without spin–orbit coupling. The plasma frequency is Drude's, unscreened. All electrons are taken to have one mean free path λ, which isn't calculated. Correlations that make electrons heavier are left out."], "values": {"plasma_frequency_eV": 4.61, "rms_fermi_velocity_1e5_m_per_s": 6.81, "resistivity_times_mean_free_path_1e-16_ohm_m2": 16.5, "lowest_plasma_frequency_eV": 2.68, "highest_plasma_frequency_eV": 7.03, "resistivity_times_mean_free_path_along_best_axis_1e-16_ohm_m2": 7.65, "resistivity_times_mean_free_path_along_worst_axis_1e-16_ohm_m2": 39.2}, "structure": {"cell": {"a": 5, "c": 3.725}, "sites": [["Ca", "2e", 0, 0.5, 0.5], ["Ir", "1a", 0, 0, 0], ["Pd", "1c", 0.5, 0.5, 0], ["N", "1b", 0, 0, 0.5]], "relaxed_in": "r²SCAN", "starting_structure": "a calculated one from the Alexandria database"}, "ground_state": {"method": "r²SCAN", "program": "dft", "energy_above_hull_meV_per_atom": 47, "magnetic_order": "none"}, "notes_on_the_results": {"notes": ["The plasma frequency is 2.68 eV in the ab plane and 7.03 along c, with a root mean square of 4.61. On their own k-mesh, these sums have 0.33 states per eV and atom at the Fermi level.", "The resistivity times λ is 39.2 × 10⁻¹⁶ Ω m² in the ab plane and 7.65 along c, with a harmonic mean of 16.5."]}, "run_times": {"this_property": ["r²SCAN single point with band energies, 3 runs (5 atoms, 448 k-points): from 12 s (bands at 90 k-points) to 17 s (bands at 320 k-points) on 4 vCPUs (AMD EPYC), summing to 43 s.", "BoltzTraP2, band interpolation and Boltzmann transport, 2 runs (5 atoms, 5 bands): 8 s (210 irreducible k-points) and 9 s (90 irreducible k-points) on 4 vCPUs (AMD EPYC).", "Together these used 4.0 vCPU-minutes."]}}